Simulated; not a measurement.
{"formula": "BaCuScS3", "space_group": "Cmcm", "property": "barrier to an ion's migration", "of": {"ion": "Cu", "charge": 1, "mechanism": "vacancy", "path": "the easiest"}, "method": {"name": "r²SCAN in a supercell, on paths from nudged elastic bands in the learned potential PET-MAD", "program": "The DFT code, with UPET 0.3.1 and ASE 3.30 for the paths", "known_error": ""}, "notes": ["The barrier is the least energy, above the lowest form of one isolated vacancy, at which the hops that were found join into an endless path. The energy to make the vacancy, its binding to other defects, and zero-point motion are left out.", "The supercell has 72 atoms and repeats every 11.7 Å, with the crystal's lattice held. The vacancy is made by removing Cu⁺, against a uniform background charge, so no polaron goes with it.", "The potential's own figures, the neighbours at the saddle and the size corrections come from structures that the learned potential PET-MAD relaxed and DFT didn't. The potential was trained on r²SCAN, and has no notion of charge.", "Each energy has its own size correction, for the strain between the defect and its periodic copies, which the potential finds in a cell of 288 atoms.", "The search follows a limited number of forms and hops, and can miss a lower path.", "Fixed settings of the search for hops, unless a run says otherwise: BFGS relaxes the defect's forms to 0.015 eV/Å or for 150 steps, whichever comes first. Each hop is first relaxed halfway along, in up to 5 of the roomiest ways past the atoms in between. Only hops that may bear on a barrier, and a few more, get a band, by one of those ways. Another way gets one only if its middle lies below that band's top, so a lower way can be missed. A band starts with 5 to 9 images between its ends, and has springs of 1 eV/Å² and the improved tangent. FIRE moves it to 0.3 eV/Å or for 25 steps, and then, with its top image climbing and looser limits for the others, to 0.04 eV/Å or for 80 steps. A band that passes a resting place is split there. A top image that hasn't settled is then moved on its own, by BFGS. A hop is given up if its ends relax to other places, if over 0.12 eV/Å is left on its top image, or if an atom jumps over 2.2 Å between images. In a larger cell BFGS relaxes each form and saddle to 0.01 eV/Å or for 110 steps, with a saddle kept from moving along its unstable mode, or along its band if none is found. It counts as lost there if its fastest atom's distance to one of its 4 nearest neighbours changes by over 0.3 Å. Any band still running 120 minutes into the search is stopped, and so is any relaxation at 180 minutes.", "Fixed settings of the denser bands in PET-MAD: up to 12 hops that still have no saddle, and may decide the easiest path or the barrier that was asked for, get such bands from two starts, and keep the lower. Those have 7 to 35 images between their ends, whatever number the run has set, and springs of 5 eV/Å². FIRE moves them whole for up to 250 steps, and only then do their top images climb, by BFGS. They are given up 220 minutes into the search, and in this potential the search's other two limits on time are 180 minutes longer than usual.", "Fixed settings of DFT's correction of a hop: it takes up to 10 quasi-Newton steps, which start from the potential's force constants and move no atom over 0.2 Å. They end once the next is predicted to change the energy by under 0.02 eV, or 0.06 after the last that is allowed, and that change is added. A saddle whose first forces reach 0.15 eV/Å (rms) is also tested by a step off it, if any step is left.", "The remaining notes are on the crystal's structure and ground state.", "r²SCAN puts Cu's and Ag's filled d levels too high, so such a compound's gap is typically 0.6 to 1.1 eV too narrow, and can close."], "structure": {"cell": {"a": 3.894, "b": 13.446, "c": 9.804}, "sites": [["Ba", "4c", 0, 0.256, 0.25], ["Cu", "4c", 0, 0.5329, 0.25], ["Sc", "4a", 0, 0, 0], ["S", "4c", 0, 0.9375, 0.25], ["S", "8f", 0, 0.3732, 0.5544]], "relaxed_in": "r²SCAN", "starting_structure": "a calculated one from the Materials Project"}, "values": {"barrier_eV": 2.05, "path_crosses_the_crystal": "along a", "hops_calculated_in_DFT": [{"between": "two Cu sites", "length_Å": 3.89, "direction": "along a", "saddle_above_the_lowest_form_eV": 2.05}, {"between": "two Cu sites", "length_Å": 4.98, "direction": "in the bc plane", "saddle_above_the_lowest_form_eV": 2.38}], "neighbours_of_the_moving_ion": {"at_the_limiting_saddle": "1 S at 2.18 Å, 4 more S at 2.58 to 2.68 Å and 2 Sc at 2.70 to 2.76 Å", "nearest_other_atom_there": "Ba at 2.79 Å", "nearest_S_there_had_they_not_moved": "1.90 Å", "nearest_S_when_it_is_on_its_lattice_site": "4 at 2.30 to 2.33 Å"}, "size_correction_in_the_barrier_eV": 0.0, "by_the_learned_potential_alone": {"barrier_eV": 2.04, "energies_along_the_limiting_hop_without_size_correction_eV": [0.0, 0.3, 0.88, 1.65, 2.04, 1.64, 0.87, 0.3, 0.0], "limiting_hop_bows_by_Å": 0.6}}, "ground_state": {"method": "r²SCAN", "program": "dft", "energy_above_hull_meV_per_atom": 0, "magnetic_order": "none"}, "notes_on_the_results": {"notes": ["For the lowest vacancy, the limiting saddle and the other saddle, DFT's energy is that of a structure which the potential relaxed and DFT didn't, since DFT's forces on it were already small.", "On the potential's vacancy and saddle, r²SCAN found forces of 0.04 eV/Å (rms), for which the change from relaxing, under 0.02 eV, was only estimated.", "By the potential alone, on structures that it relaxed and with its size corrections, joining hops into one network in the ac plane takes 0.31 eV more than its own easiest path.", "No barrier is given for all three directions, since Cu's sites don't join up in all three directions by hops of up to 6.3 Å, the longest that the search follows.", "In the supercell the potential has 2.04 eV for the saddle that limits its own easiest path, and on the same structures, with no atom moved, a second potential, PET-OMat, has 2.00 eV."]}, "run_times": {"this_property": ["The learned potential PET-MAD, relaxations and nudged elastic bands for a vacancy's hops, then single points of the smaller cell in PET-OMat (71 atoms, at least 2 paths, minima and saddles relaxed again with 287 atoms): 3.6 min on 16 vCPUs (AMD EPYC).", "The learned potential PET-MAD, finite-difference Hessian to precondition DFT's steps, 3 runs (71 atoms): 46 to 78 s each on 4 vCPUs, summing to 2.9 min.", "r²SCAN single point, 3 runs (71 atoms, 1 k-point, charged cell): 29 to 34 s each on 4 vCPUs (AMD EPYC), summing to 95 s.", "Together these used 76 vCPU-minutes."]}}